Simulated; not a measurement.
{"series": "Knocking Si, kicked with any ligands of its own, off α-quartz SiO₂(0001) with 9.7 geminal silanols per nm², along the normal, after a modification (added HF)", "what_changes": "the coverage, and with it the site", "about": "These values are gathered from the members' own records, and the series may have further members that aren't given here. A pair of members is compared in the methods that have both. The methods disagree on it if two put it in opposite orders, each by more than any stated margin, and it's otherwise too close to tell if one is within that margin. Signs are counted likewise. A percentage is null where the mean size is within the margin. Agreement between methods doesn't show that they're right.", "quantities": [{"quantity": "the least kick that takes it off, in eV", "methods_and_checks": ["Molecular dynamics in r²SCAN in VASP, on few k-points, with each threshold found to within 3%. Where surfaces are compared, each has one site, chosen for its few bonds to the host, and beside a foreign atom if any is. It needn't be the easiest site. A group's atoms all get the same velocity, and the threshold for a recoil of just one of them could be quite different. A sample was searched again in other functionals. Three thresholds in r²SCAN were checked against electron-beam damage. A threshold's largest part is the energy to free an atom, which was checked by 24 elements' cohesive energies, without zero-point or spin–orbit terms. In r²SCAN those are a mean of 0.36 eV (6%) off, and the differences between elements 0.51 eV (25%), of which 94% have the right sign. The three thresholds meet the marks that were set beforehand, and those differences miss theirs, of 20%. Neither check has a surface of this sort, so it's unchecked."], "members": [{"member": "none: Si(OH)₂ from atom 84, with 2 bonds to O", "note": "SiO(OH)₂ leaves. Its own record lists doubts.", "r²SCAN": 16.6}, {"member": "1 in the cell, or 0.7 per nm²: SiF(OH) from atom 117, with 2 bonds to O", "note": "SiFO(OH) leaves. Its own record lists doubts.", "r²SCAN": 18.0}, {"member": "6 in the cell, or 4.2 per nm²: SiF(OH)₂ from atom 117, with 1 bond to O", "note": "The search was stopped unfinished, for want of computing time. A kick of 13.6 eV didn't take the Si off."}]}, {"quantity": "the frozen removal energy, in eV", "methods_and_checks": ["In VASP, on few k-points. The energy to take the kicked atoms far away with every atom frozen, theirs and the slab's, as single points on the r²SCAN structure. The slab and the free atoms are each neutral, and each the lowest that a few starting spins led to. The other methods start from r²SCAN's electronic states, and only rVV10 has long-range dispersion. Nothing relaxes, so it's more than a desorption energy. It can't be measured."], "members": [{"member": "none: Si(OH)₂ from atom 84, with 2 bonds to O", "note": "Its own record lists doubts.", "r²SCAN": 11.96, "r²SCAN+rVV10": 12.28, "PBEsol": 11.95, "RPBE": 10.3, "HSE06": 11.65}, {"member": "1 in the cell, or 0.7 per nm²: SiF(OH) from atom 117, with 2 bonds to O", "note": "Its own record lists doubts.", "r²SCAN": 11.14, "r²SCAN+rVV10": 11.44, "PBEsol": 11.09, "RPBE": 9.59, "HSE06": 10.83}, {"member": "6 in the cell, or 4.2 per nm²: SiF(OH)₂ from atom 117, with 1 bond to O", "r²SCAN": 7.56, "r²SCAN+rVV10": 7.91, "PBEsol": 7.66, "RPBE": 6.34, "HSE06": 7.29}], "agreement": {"margin": 0.1, "all methods": {"on_each_member's_sign": {"agree": 3, "disagree": 0}, "on_each_pair's_order": {"agree": 3, "disagree": 0}}, "r²SCAN+rVV10 against r²SCAN": {"on_each_member's_sign": {"agree": 3, "disagree": 0}, "on_each_pair's_order": {"agree": 3, "disagree": 0}, "mean_difference": 0.323, "mean_absolute_difference_as_percent_of_the_mean_size": 3.2, "mean_absolute_difference_in_changes_between_members_as_percent_of_their_mean_size": 1.1}, "PBEsol against r²SCAN": {"on_each_member's_sign": {"agree": 3, "disagree": 0}, "on_each_pair's_order": {"agree": 3, "disagree": 0}, "mean_difference": 0.0133, "mean_absolute_difference_as_percent_of_the_mean_size": 0.5, "mean_absolute_difference_in_changes_between_members_as_percent_of_their_mean_size": 3.4}, "RPBE against r²SCAN": {"on_each_member's_sign": {"agree": 3, "disagree": 0}, "on_each_pair's_order": {"agree": 3, "disagree": 0}, "mean_difference": -1.48, "mean_absolute_difference_as_percent_of_the_mean_size": 14.4, "mean_absolute_difference_in_changes_between_members_as_percent_of_their_mean_size": 10.0}, "HSE06 against r²SCAN": {"on_each_member's_sign": {"agree": 3, "disagree": 0}, "on_each_pair's_order": {"agree": 3, "disagree": 0}, "mean_difference": -0.297, "mean_absolute_difference_as_percent_of_the_mean_size": 2.9, "mean_absolute_difference_in_changes_between_members_as_percent_of_their_mean_size": 0.9}}}]}